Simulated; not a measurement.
{"formula": "CsCaScBr6", "space_group": "P312", "property": "band gap", "method": {"name": "HSE06, without phonons or spin–orbit coupling, but for the values that name the coupling", "program": "dft"}, "notes": ["The change that spin–orbit coupling makes to the gap is from HSE06 made self-consistent with it.", "Coordinates of k are in the reciprocal axes of the conventional cell."], "values": {"band_gap_eV": 4.93, "gap_type": "direct", "valence_top_at": "M", "conduction_bottom_at": "M", "least_direct_gap_eV": 4.93, "band_gap_with_spin_orbit_eV": 4.75, "gap_type_with_spin_orbit": "indirect", "valence_top_with_spin_orbit_at": "Γ", "conduction_bottom_with_spin_orbit_at": "near k = (0.33, 0.33, 0.46)", "least_direct_gap_with_spin_orbit_eV": 4.79}, "structure": {"cell": {"a": 7.169, "c": 7.909}, "sites": [["Cs", "1a", 0, 0, 0], ["Ca", "1d", "1/3", "2/3", 0.5], ["Sc", "1f", "2/3", "1/3", 0.5], ["Br", "6l", 0.3797, 0.0227, 0.6981]], "relaxed_in": "r²SCAN+rVV10", "starting_structure": "a calculated one from the Alexandria database"}, "ground_state": {"method": "r²SCAN+rVV10", "program": "dft", "energy_above_hull_meV_per_atom": 45, "band_gap_eV": 3.92, "magnetic_order": "none"}, "notes_on_the_results": {"on_the_method": {"known_error": "In our tests on ten ionic halides to which it gave 4 to 6 eV, HSE06 was 1.1 to 2.6 eV narrower than the measured band gap."}}, "run_times": {"this_property": ["HSE06 single point with band energies, 2 runs (9 atoms): 13 s (12 k-points, bands at 3 k-points) and 34 s (3×3×3 k-mesh, bands at 4 k-points) on 16 vCPUs.", "r²SCAN+SOC single point with band energies (9 atoms, 3×3×3 k-mesh, with a search for the band edges over many further k-points): 8 s on 16 vCPUs (AMD EPYC).", "HSE06+SOC single point with band energies (9 atoms, 12 k-points, bands at 1 k-point): 53 s on 16 vCPUs (AMD EPYC).", "r²SCAN single point, 2 runs (9 atoms): 8 s (48 k-points) and 24 s (150 k-points) on 4 vCPUs.", "r²SCAN single point with band energies, 2 runs (9 atoms, 48 k-points): 6 s (bands at 10 k-points) and 22 s (bands at 34 k-points) on 4 vCPUs.", "Together these used 33 vCPU-minutes."]}}